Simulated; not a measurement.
{"property": "binding energies and charge levels of a defect pair", "host": "diamond", "formula": "C", "space_group": "Fd-3m", "defect": "Ge on a site of C next to Mg on a site of C", "symbol": "Ge_C–Mg_C", "method": "The defects' values and the gaps are calculated by DFT, and not measured. The main ones are the hybrid HSE06's, with r²SCAN's beside them where those were obtained. The program is the DFT code, a plane-wave PAW code, at 420 eV, with one mean-value k-point in each supercell. In every functional the cell is held at r²SCAN's lattice, and the host's sites and the distances between them are r²SCAN's. At each charge r²SCAN relaxed many starts in the small cell (sites, bonds made or broken, spins and random moves), and the best of those in the main cell. HSE06 then relaxed the best few at the charges that might be stable, with further starts where a carrier might settle on one atom. In the main cell the lowest states' energies add r²SCAN's change from that k-point to a 2×2×2 mesh. Charged cells have Kumagai and Oba's correction (Phys. Rev. B 89, 195205), by our own code, with the static permittivity. Band edges are the perfect crystal's in the same functional, a hybrid's from a coarse mesh plus r²SCAN's change to a fine one, and they aren't shifted to the measured gap. As a check of the size, r²SCAN's lowest structures were relaxed again in the large cell. There is no spin–orbit coupling, dispersion term or vibrational energy. Each run's spin is collinear and fixed. Open shells with no net spin were tried only on dangling bonds in a covalent crystal, or where some moments had turned over by themselves. Holes on separate anions were mostly tried only with parallel spins, so their net spin is undecided.", "known_error": "Against 60 measured levels of pairs, most of them in Si and none a deep one in an oxide, this method's HSE06 missed by 0.09 eV on average and by at most 0.42, so close levels or spins may be in the wrong order, and 14 of the 60 came out metastable or at or beyond a band's edge. Against 18 measured binding energies HSE06 missed by 0.21 eV on average and by at most 0.74, nearly always binding too strongly. Other functionals' values weren't checked against measurements. Levels in wide-gap oxides and nitrides are probably less sure, since they move with the share of exact exchange. The large cell moved about 95% of r²SCAN's levels and bindings by 0.09 eV or less, though it tends to move a layered host's further. Searching 61 defects again, with three times the random moves, found a lower state in HSE06 for 5 of them, by 0.2 to 0.5 eV, and at 7 of 183 stable charges.", "definitions": "The two parts are nearest neighbours of their kinds of site, and an interstitial lies beside its partner or on an atom beside it. A binding energy is the separate parts' energy less the pair's, so it's positive where they attract. At a fixed charge the parts share it in the cheapest way that their counted states allow, which may leave a hole (h⁺) or an electron (e⁻) to the crystal. At a given Fermi level each has its own stable charge, and electrons come and go at that level. A neutral defect is the lowest of its neutral state and its charged ones with their carriers given to the crystal, at the band's edge or self-trapped. Each charge has the lowest sites, shape and spin that were found for it, so a level may join states on unlike sites. Levels are thermodynamic. Stable charges, structures and unlabelled values are HSE06's. A level at or just beyond an edge is of a localised state, and may lie inside the real gap, above all where HSE06's is too narrow. Another functional's values are for the same charges, from its own valence band, and may lie outside its own gap. They're left out where no such state was obtained in it, or its lowest isn't counted. A state isn't counted if a carrier has over 30% of its weight spread on the far half of the atoms, so shallow, hydrogen-like levels are missing, and such a donor or acceptor shows as charged across the gap. Nor is one in which the host breaks down at an extreme charge, by joining its anions with more holes than the parts bring or by further atoms leaving their sites, though most that have a milder charge's shape do count, as do most pairs with v_O at +2. Such states weren't searched in full. A state's energy is its cell's less the perfect cell's, with its electrons exchanged at the valence band's top and no reservoir for its atoms. Its nearest atoms are in Å from its middle. An atom's moment is the spin in its share of the cell, which can be a neighbour's dangling bond's. A small v is a vacancy.", "notes_with_values_in_HSE06_unless_they_name_another_method": [], "band_gap_eV": {"HSE06": 5.3, "r2SCAN": 4.36}, "binding_energies": {"at_fixed_charge": [{"reaction": "Ge_C(0) + Mg_C(+1) → Ge_C–Mg_C(+1)", "binding_eV": {"HSE06": 1.92, "r2SCAN": 1.91, "r2SCAN_in_the_large_cell": 1.94}}, {"reaction": "Ge_C(0) + Mg_C(0) → Ge_C–Mg_C(0)", "binding_eV": {"HSE06": 2.76, "r2SCAN": 2.6, "r2SCAN_in_the_large_cell": 2.6}}, {"reaction": "Ge_C(0) + Mg_C(-1) → Ge_C–Mg_C(-1)", "binding_eV": {"HSE06": 0.33, "r2SCAN": 0.39, "r2SCAN_in_the_large_cell": 0.42}}, {"reaction": "Ge_C(0) + Mg_C(-2) → Ge_C–Mg_C(-2)", "binding_eV": {"HSE06": -1.63, "r2SCAN": -1.47, "r2SCAN_in_the_large_cell": -1.43}}], "by_fermi_level_in_HSE06": [{"fermi_level": "the valence band's top", "reaction": "Ge_C(0) + Mg_C(+1) → Ge_C–Mg_C(+1)", "binding_eV": {"HSE06": 1.92}}, {"fermi_level": "mid-gap", "reaction": "Ge_C(0) + Mg_C(-1) → Ge_C–Mg_C(0) + e⁻", "binding_eV": {"HSE06": 2.21}}, {"fermi_level": "the conduction band's bottom", "reaction": "Ge_C(0) + Mg_C(-2) → Ge_C–Mg_C(-2)", "binding_eV": {"HSE06": -1.63}}], "between_neutral_defects_in_HSE06": {"binding_eV": {"HSE06": 2.76}, "with_their_carriers_in_the_crystal": []}, "further_apart_in_r2SCAN": {"charge": -2, "about": "Some pairings beyond nearest neighbours, on the nearest pair's kinds of site, each relaxed once at its spin, with no search. A negative energy means that it's bound more strongly.", "pairings": [{"sites_apart_Å": 2.52, "energy_above_the_nearest_pair_eV": {"r2SCAN": -1.79}}, {"sites_apart_Å": 2.95, "energy_above_the_nearest_pair_eV": {"r2SCAN": -1.9}}, {"sites_apart_Å": 3.56, "energy_above_the_nearest_pair_eV": {"r2SCAN": -1.51}}]}}, "stable_charges_in_HSE06": [1, 0, -1, -2], "charge_transition_levels": [{"transition": "(+1/0)", "above_valence_band_eV": {"HSE06": 0.47, "r2SCAN": 0.2, "r2SCAN_in_the_large_cell": 0.22}, "below_conduction_band_in_HSE06_eV": 4.83}, {"transition": "(0/-1)", "above_valence_band_eV": {"HSE06": 4.53, "r2SCAN": 3.88, "r2SCAN_in_the_large_cell": 3.88}, "below_conduction_band_in_HSE06_eV": 0.77}, {"transition": "(-1/-2)", "above_valence_band_eV": {"HSE06": 4.88, "r2SCAN": 4.37, "r2SCAN_in_the_large_cell": 4.35}, "below_conduction_band_in_HSE06_eV": 0.42}], "parts_alone": {"Ge_C": {"stable_charges_in_HSE06": [0], "charge_transition_levels": []}, "Mg_C": {"stable_charges_in_HSE06": [1, 0, -1, -2], "charge_transition_levels": [{"transition": "(+1/0)", "above_valence_band_eV": {"HSE06": 1.32, "r2SCAN": 0.88, "r2SCAN_in_the_large_cell": 0.88}, "below_conduction_band_in_HSE06_eV": 3.99}, {"transition": "(0/-1)", "above_valence_band_eV": {"HSE06": 2.1, "r2SCAN": 1.68, "r2SCAN_in_the_large_cell": 1.69}, "below_conduction_band_in_HSE06_eV": 3.2}, {"transition": "(-1/-2)", "above_valence_band_eV": {"HSE06": 2.92, "r2SCAN": 2.5, "r2SCAN_in_the_large_cell": 2.5}, "below_conduction_band_in_HSE06_eV": 2.38}]}}, "states": [{"method": "HSE06, with r²SCAN's change to the finer mesh in its energy", "charge": 2, "stable_for_fermi_levels_eV": null, "net_spin_μB": 2, "structure": "One Ge lies 0.31 Å from a 4-fold site of C, with 3 C at 1.84 to 1.85 Å and 1 Mg at 2.29 Å. One Mg lies between the sites, with 9 C at 1.85 to 2.14 Å and 1 Ge at 2.29 Å. A 4-fold site of C is empty, 1.23 Å from the Ge and 1.06 Å from the Mg. Those two atoms are 2.29 Å apart. Its largest moments, in μB, are 0.38 on C, 0.31 on C and 0.31 on C.", "energy_eV": {"HSE06": -5702.587}, "of_which_Kumagai_Oba_correction_eV": 1.524}, {"method": "HSE06, with r²SCAN's change to the finer mesh in its energy", "charge": 1, "stable_for_fermi_levels_eV": [0.0, 0.47], "net_spin_μB": 1, "structure": "One Mg lies between the sites, with 9 C at 1.82 to 2.13 Å and 1 Ge at 2.25 Å. One Ge lies 0.37 Å from a 4-fold site of C, with 6 C at 1.85 to 2.41 Å and 1 Mg at 2.25 Å. A 4-fold site of C is empty, 1.07 Å from the Mg and 1.18 Å from the Ge. Those two atoms are 2.25 Å apart. Its largest moments, in μB, are 0.28 on C and 0.22 on C.", "energy_eV": {"HSE06": -5702.831}, "of_which_Kumagai_Oba_correction_eV": 0.472, "nearest_atoms": ["Mg 0.64 -0.64 0.64", "Ge -0.65 0.66 -0.67", "C 0.96 -0.97 -1.12", "C 0.98 1.13 1.01", "C -1.14 -0.99 1.02", "C 0.17 1.84 -1.84", "C -1.83 -0.17 -1.84", "C -1.83 1.83 0.17", "C 1.85 -1.85 -0.07", "C 1.85 0.07 1.87", "C -0.07 -1.85 1.87", "C 0.89 -2.73 0.90", "C 2.72 -0.89 0.90", "C 0.89 -0.89 2.74"]}, {"method": "HSE06, with r²SCAN's change to the finer mesh in its energy", "charge": 0, "stable_for_fermi_levels_eV": [0.47, 4.53], "net_spin_μB": 0, "structure": "One Ge lies 0.40 Å from a 4-fold site of C, with 6 C at 1.86 to 2.33 Å and 1 Mg at 2.22 Å. One Mg lies between the sites, with 9 C at 1.83 to 2.12 Å and 1 Ge at 2.22 Å. A 4-fold site of C is empty, 1.15 Å from the Ge and 1.08 Å from the Mg. Those two atoms are 2.22 Å apart.", "energy_eV": {"HSE06": -5702.357}, "of_which_Kumagai_Oba_correction_eV": 0, "nearest_atoms": ["Ge -0.65 0.65 -0.65", "Mg 0.63 -0.63 0.63", "C 0.96 1.13 0.96", "C -1.13 -0.96 0.96", "C 0.97 -0.97 -1.13", "C 1.85 0.08 1.85", "C -0.08 -1.85 1.85", "C -1.83 -0.16 -1.83", "C 0.16 1.83 -1.83", "C 1.85 -1.85 -0.08", "C -1.83 1.83 0.16", "C 2.72 -0.89 0.89", "C 0.89 -0.89 2.72", "C 0.89 -2.72 0.89"]}, {"method": "HSE06, with r²SCAN's change to the finer mesh in its energy", "charge": -1, "stable_for_fermi_levels_eV": [4.53, 4.88], "net_spin_μB": 1, "structure": "One Ge lies 0.38 Å from a 4-fold site of C, with 6 C at 1.86 to 2.37 Å and 1 Mg at 2.25 Å. One Mg lies between the sites, with 9 C at 1.80 to 2.22 Å and 1 Ge at 2.25 Å. A 4-fold site of C is empty, 1.17 Å from the Ge and 1.09 Å from the Mg. Those two atoms are 2.25 Å apart. Of the host's other atoms, these have drawn apart: C–C from 1.54 to 2.26 Å. Its largest moments, in μB, are 0.41 on C and 0.32 on C.", "energy_eV": {"HSE06": -5697.825}, "of_which_Kumagai_Oba_correction_eV": 0.118, "nearest_atoms": ["Ge -0.66 0.66 -0.66", "Mg 0.67 -0.58 0.67", "C 0.70 1.23 0.70", "C -1.11 -1.04 0.94", "C 0.94 -1.04 -1.11", "C 1.94 -0.19 1.95", "C 0.12 1.80 -1.90", "C -1.90 1.80 0.12", "C -1.84 -0.21 -1.84", "C -0.09 -1.92 1.81", "C 1.81 -1.92 -0.09", "C 2.72 -1.00 0.90", "C 0.90 -1.00 2.72"]}, {"method": "HSE06, with r²SCAN's change to the finer mesh in its energy", "charge": -2, "stable_for_fermi_levels_eV": [4.88, 5.3], "net_spin_μB": 0, "structure": "One Ge lies 0.38 Å from a 4-fold site of C, with 6 C at 1.86 to 2.40 Å and 1 Mg at 2.28 Å. One Mg lies between the sites, with 9 C at 1.78 to 2.28 Å and 1 Ge at 2.28 Å. A 4-fold site of C is empty, 1.19 Å from the Ge and 1.12 Å from the Mg. Those two atoms are 2.28 Å apart. Of the host's other atoms, these have drawn apart: C–C from 1.54 to 2.47 Å.", "energy_eV": {"HSE06": -5692.943}, "of_which_Kumagai_Oba_correction_eV": 0.829, "nearest_atoms": ["Ge -0.67 0.66 -0.67", "Mg 0.70 -0.54 0.70", "C 0.62 1.24 0.61", "C -1.10 -1.08 0.93", "C 0.93 -1.08 -1.10", "C 1.98 -0.30 1.99", "C 0.10 1.78 -1.93", "C -1.93 1.78 0.10", "C -1.85 -0.24 -1.85", "C -0.10 -1.95 1.79", "C 1.79 -1.95 -0.10", "C 2.71 -1.05 0.91", "C 0.91 -1.05 2.72"], "next_state_found": {"method": "HSE06", "higher_by_eV": {"HSE06": 0.49}, "net_spin_μB": 0, "structure": "One Ge lies on a 4-fold site of C, with 3 C at 1.82 Å and 1 Mg at 2.14 Å. One Mg lies 0.78 Å from a 4-fold site of C, with 9 C at 1.82 to 2.32 Å and 1 Ge at 2.14 Å. Those two atoms are 2.14 Å apart."}}, {"method": "HSE06, with r²SCAN's change to the finer mesh in its energy", "charge": -3, "stable_for_fermi_levels_eV": null, "net_spin_μB": 1, "structure": "One Ge lies 0.45 Å from a 4-fold site of C, with 6 C at 1.89 to 2.32 Å and 1 Mg at 2.31 Å. One Mg lies between the sites, with 9 C at 1.81 to 2.22 Å and 1 Ge at 2.31 Å. A 4-fold site of C is empty, 1.10 Å from the Ge and 1.24 Å from the Mg. Those two atoms are 2.31 Å apart. Of the host's other atoms, these have drawn apart: C–C from 1.54 to 2.44 Å and C–C from 1.54 to 2.15 Å. Its largest moments, in μB, are 0.30 on C and 0.27 on C.", "energy_eV": {"HSE06": -5686.145}, "of_which_Kumagai_Oba_correction_eV": 2.096}], "search": {"charges_tried": [-4, -3, -2, -1, 0, 1, 2, 3, 4], "r2SCAN_relaxations_in_the_small_cell": 407, "r2SCAN_relaxations_in_the_main_cell": 22, "HSE06_relaxations": 12}, "host_crystal": {"lattice": "relaxed in r²SCAN", "primitive_cell_Å": ["0.0000 1.7800 -1.7800", "-1.7800 -1.7800 0.0000", "0.0000 1.7800 1.7800"], "atoms_Å": ["C -1.3350 0.4450 -1.3350", "C -0.4450 1.3350 1.3350"], "static_permittivity_in_r2SCAN_xx_yy_zz": [5.8, 5.8, 5.8], "supercells": {"small": {"atoms": 96, "nearest_image_Å": 8.7}, "main": {"atoms": 216, "nearest_image_Å": 10.7, "matrix": [[-3, 0, 3], [-3, 0, -3], [-3, -6, -3]], "k_point": [0.23, -0.23, -0.25]}, "large": {"atoms": 512, "nearest_image_Å": 14.2}}}, "run_times": ["search of many r²SCAN relaxations, four at a time, in the small cell, 12 runs (96 atoms): 341 to 909 s each on 16 vCPUs (AMD EPYC).", "r²SCAN relaxation, in the main cell, 26 runs: 29 to 114 s each on 8 vCPUs (AMD EPYC, Intel Xeon).", "HSE06 band edges, in the primitive cell (2 atoms): 8 s on 32 vCPUs (AMD EPYC).", "r²SCAN band edges, in the primitive cell, 2 runs (2 atoms): 6 to 27 s each on 32 vCPUs (AMD EPYC).", "HSE06 relaxation, in the main cell, 13 runs: 4 to 11 s each on one H100.", "r²SCAN single point, in the main cell on 2×2×2 k-points, 24 runs: 36 to 118 s each on 16 vCPUs (AMD EPYC).", "r²SCAN single point, in the main cell, 9 runs: 21 to 52 s each on 8 vCPUs (AMD EPYC).", "r²SCAN relaxation, in the large cell: 44 s on 32 vCPUs (AMD EPYC).", "r²SCAN relaxation, in the large cell, 4 runs: 6 to 9 s each on one H100."]}